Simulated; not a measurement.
{"formula": "La2B3Cl", "space_group": "P-6m2", "property": "Bader charges", "method": {"name": "r²SCAN, with Bader's analysis of the density", "program": "our DFT code", "known_error": "In our tests on over 100 crystals, our DFT code's and VASP's mean charges of an element differed by 0.01 e in the median, and by about 0.3 e at most, in perchlorates, where our DFT code's match a calculation with all the electrons."}, "notes": ["Sites are numbered by element in the order of the structure's list, and are given only where an element's atoms differ by 0.05 e or more.", "A Bader charge is not an oxidation state: in a salt it's usually smaller, and in an alloy it also counts how the atoms share the space.", "Our own script averages the atoms' charges, and gives any maximum of the density on a bond between two like atoms of a non-metal or metalloid to those atoms.", "Electrons between the atoms, as in an electride, count as an atom's unless the density has a maximum there."], "structure": {"cell": {"a": 7.814, "c": 8.24}, "sites": [["La", "2g", 0, 0, 0.2405], ["La", "6n", 0.5005, 0.4995, 0.2266], ["B", "3j", 0.1394, 0.8606, 0], ["B", "3j", 0.2628, 0.7372, 0], ["B", "3j", 0.7372, 0.2628, 0], ["B", "3j", 0.861, 0.139, 0], ["Cl", "1d", "1/3", "2/3", 0.5], ["Cl", "3k", 0.8307, 0.1693, 0.5]], "relaxed_in": "r²SCAN", "starting_structure": "a calculated one from the Materials Project"}, "values": {"mean_charges_e": {"La": 1.39, "B": -0.63, "Cl": -0.9}, "charges_of_unlike_sites_e": {"B1": -0.45, "B2": -0.81, "B3": -0.82, "B4": -0.42}, "mean_basin_volumes_Å3": {"La": 23.9, "B": 10.9, "Cl": 28.4}}, "ground_state": {"method": "r²SCAN", "program": "our DFT code", "energy_above_hull_meV_per_atom": 0, "magnetic_order": "none"}, "notes_on_the_results": {"notes": ["The remaining notes are on the crystal's structure and ground state.", "The crystal's relaxation began in space group P-6 with 24 atoms in the primitive cell, and ended within 0.03 Å of the higher symmetry of space group P-6m2."]}, "run_times": {"this_property": ["Our DFT code, r²SCAN single point with Bader charges (24 atoms, 294 k-points): 31 s on 16 vCPUs (AMD EPYC)."]}}